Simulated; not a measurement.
{"formula": "Ba2LaInSe4", "space_group": "P2/m", "property": "dielectric response", "method": {"name": "r²SCAN perturbation theory for the field, and r²SCAN+rVV10 finite displacements for the vibrations, at 0 K", "program": "dft", "known_error": "In our tests against measurements, in r²SCAN, electronic permittivities of main-group and closed-shell compounds were typically 4% too high (65 crystals), and static ones under 20 were 4% off (85, mostly measured at room temperature)."}, "notes": ["The indices and the reflectance, at normal incidence, hold well below the gap and above the vibrations, and the polarisability is by Clausius and Mossotti's relation. A single permittivity is a mean over directions, and the single index and the reflectance follow from the mean electronic permittivity. The principal indices are listed lowest first, and the birefringence is their spread.", "Tensors have x along a and y in the plane of a and b, and a Born tensor is that of the atom at its site's listed position, with a row for each direction of the field. An element's sites are numbered in the structure's order.", "The listed frequencies are harmonic, at Γ and transverse, with each degenerate set given once. Stability away from Γ wasn't calculated."], "caution": "Some of these results are doubtful; see the notes after them.", "values": {"static_permittivity": 19.2, "electronic_permittivity": 6.68, "ionic_permittivity": 12.5, "refractive_index": 2.58, "principal_refractive_indices": [2.481, 2.568, 2.701], "birefringence": 0.22, "reflectance_below_the_gap": 0.195, "electronic_polarisability_Å3_per_formula_unit": 41.4, "static_permittivity_tensor": [[18.4, 0, -1.1], [0, 18.4, 0], [-1.1, 0, 20.9]], "electronic_permittivity_tensor": [[6.28, 0, -0.36], [0, 6.6, 0], [-0.36, 0, 7.16]], "born_charges_e": [{"site": "Ba1", "mean": 2.51, "tensor": [[3.02, 0, 0.37], [0, 2.41, 0], [0.31, 0, 2.09]]}, {"site": "Ba2", "mean": 2.95, "tensor": [[3.26, 0, 0.08], [0, 2.53, 0], [0.05, 0, 3.06]]}, {"site": "La", "mean": 3.72, "tensor": [[3.34, 0, -0.58], [0, 4.09, 0], [-0.87, 0, 3.71]]}, {"site": "In", "mean": 2.15, "tensor": [[1.24, 0, -0.27], [0, 2.26, 0], [-0.16, 0, 2.93]]}, {"site": "Se1", "mean": -2.73, "tensor": [[-2.39, 0, 0.02], [0, -3.04, 0], [-0.36, 0, -2.77]]}, {"site": "Se2", "mean": -2.93, "tensor": [[-3.05, 0, 0.18], [0, -2.61, 0], [0.69, 0, -3.13]]}], "infrared_active_frequencies_cm-1": [36, 48, 53, 54, 70, 73, 79, 90, 105, 109, 116, 119, 129, 136, 146], "permittivity_that_each_adds": [0.89, 0.52, 0.3, 0.61, 0.29, 0.0, 0.03, 2.37, 2.04, 2.36, 1.34, 0.75, 0.47, 0.2, 0.39], "other_optical_frequencies_cm-1": [109, 110, 111, 118, 131, 151], "highest_polar_longitudinal_frequency_cm-1": 184}, "structure": {"cell": {"a": 7.658, "b": 4.544, "c": 8.048, "beta": 108.99}, "sites": [["Ba", "1a", 0, 0, 0], ["Ba", "1f", 0, 0.5, 0.5], ["La", "1e", 0.5, 0.5, 0], ["In", "1g", 0.5, 0, 0.5], ["Se", "2m", 0.2703, 0, 0.7685], ["Se", "2n", 0.264, 0.5, 0.2341]], "relaxed_in": "r²SCAN+rVV10", "starting_structure": "a calculated one from the Alexandria database"}, "ground_state": {"method": "r²SCAN+rVV10", "program": "dft", "energy_above_hull_meV_per_atom": 115, "magnetic_order": "none"}, "notes_on_the_results": {"notes": ["The least direct gap is only 0.85 eV in r²SCAN+rVV10, whose gaps are usually too narrow, so the electronic permittivity and the figures that grow with it may be too large. In our tests r²SCAN's ε∞ was 7% above measurement in GaAs, but 29% in Cu₂O, whose band edge has d states.", "Of the 12.5 that the ions add to the mean permittivity, 2.37 comes from the vibration at 90 cm⁻¹ (kinetic energy 57% Se, 26% Ba and 16% In), 2.36 from that at 109 cm⁻¹ (59% Se and 31% La) and 2.04 from that at 105 cm⁻¹ (52% Se and 41% Ba). The lowest vibration that adds 0.1 or more is at 36 cm⁻¹ (54% Ba and 36% Se), and adds 0.89. The polar vibrations' mean frequency, weighted by what each adds and taken over inverse squares, is 76 cm⁻¹.", "The lowest optical vibration's kinetic energy is 54% Ba and 36% Se, and the highest one's 100% Se.", "With so narrow a gap the electronic permittivity can be far off.", "The structure's symmetry forbids piezoelectricity.", "The remaining notes are on the crystal's structure and ground state.", "In r²SCAN+rVV10, a gap as narrow as this crystal's is often half the real one, or less."]}, "run_times": {"this_property": ["r²SCAN+rVV10 finite-difference Γ-point phonons with their ground state (8 atoms, 96 k-points): 42 s on 16 vCPUs (AMD EPYC).", "r²SCAN DFPT permittivity and Born charges with their ground state (8 atoms, 96 k-points, further k-points of its own for the field's response): 34 s on 16 vCPUs (AMD EPYC).", "Together these used 20 vCPU-minutes."]}}